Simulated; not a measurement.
{"formula": "Ca2ScGaS5", "space_group": "Cmc2_1", "property": "infrared spectrum", "method": {"name": "r²SCAN, from the harmonic vibrations at Γ and the Born charges", "program": "dft", "known_error": "In our tests of r²SCAN on 200 measured infrared and Raman lines of 41 crystals, half of the frequencies were within 1.6% and nine in ten within 7%, soft ones worst, but no intensity was compared with a measurement."}, "notes": ["By symmetry, the optical modes are 9A2, seen in Raman spectra alone; and 17A1 + 8B1 + 17B2, seen in both Raman and infrared spectra.", "Only a few kinds of bond are examined in naming a mode's motion, so it may also stretch others.", "The lines are at their harmonic, transverse frequencies. Stability away from Γ wasn't calculated. Intensities are areas, averaged over directions and for a mole of the formula as it's written. A relative one has the largest as 100, and is null where symmetry forbids the line. Brackets give the direction of the field that is absorbed. Only the main shares of the kinetic energy are given.", "The remaining notes are on the crystal's structure and ground state.", "The gap in r²SCAN is typically 20 to 30% too narrow, by our tests."], "structure": {"cell": {"a": 3.762, "b": 16.899, "c": 11.946}, "sites": [["Ca", "4a", 0, 0.1141, 0], ["Ca", "4a", 0, 0.1299, 0.3563], ["Sc", "4a", 0, 0.2108, 0.6486], ["Ga", "4a", 0, 0.4425, 0.2409], ["S", "4a", 0, 0.0482, 0.6309], ["S", "4a", 0, 0.289, 0.0045], ["S", "4a", 0, 0.3119, 0.3007], ["S", "4a", 0, 0.3567, 0.6725], ["S", "4a", 0, 0.497, 0.9045]], "relaxed_in": "r²SCAN", "starting_structure": "a calculated one from the Alexandria database"}, "values": {"infrared_active_lines": 42, "strongest_line_cm-1": 241, "its_intensity_km_per_mol": 779, "total_intensity_km_per_mol": 4556, "highest_polar_longitudinal_frequency_cm-1": 423, "lines": [{"frequency_cm-1": 66, "symmetry": "A1 (∥ c)", "relative_intensity": 4, "raman_active": true, "kinetic_energy": "S 42%, Ga 26%, Ca 17%"}, {"frequency_cm-1": 71, "symmetry": "A2", "relative_intensity": null, "raman_active": true, "kinetic_energy": "S 41%, Ga 24%, Sc 22%"}, {"frequency_cm-1": 80, "symmetry": "A1 (∥ c)", "relative_intensity": 2, "raman_active": true, "kinetic_energy": "Ca 34%, Ga 32%, S 32%"}, {"frequency_cm-1": 83, "symmetry": "B2 (∥ b)", "relative_intensity": 6, "raman_active": true, "kinetic_energy": "Ca 73%, S 16%"}, {"frequency_cm-1": 92, "symmetry": "A1 (∥ c)", "relative_intensity": 0, "raman_active": true, "kinetic_energy": "Ca 52%, S 23%"}, {"frequency_cm-1": 93, "symmetry": "A2", "relative_intensity": null, "raman_active": true, "kinetic_energy": "Ga 34%, S 33%, Ca 32%"}, {"frequency_cm-1": 100, "symmetry": "B1 (∥ a)", "relative_intensity": 2, "raman_active": true, "kinetic_energy": "Ca 38%, S 31%, Ga 28%"}, {"frequency_cm-1": 105, "symmetry": "B2 (∥ b)", "relative_intensity": 4, "raman_active": true, "kinetic_energy": "S 42%, Sc 23%, Ga 19%"}, {"frequency_cm-1": 107, "symmetry": "B1 (∥ a)", "relative_intensity": 0, "raman_active": true, "kinetic_energy": "S 46%, Sc 28%, Ga 24%"}, {"frequency_cm-1": 111, "symmetry": "B2 (∥ b)", "relative_intensity": 0, "raman_active": true, "kinetic_energy": "Ga 42%, S 38%"}, {"frequency_cm-1": 111, "symmetry": "A2", "relative_intensity": null, "raman_active": true, "kinetic_energy": "Ca 68%, S 28%"}, {"frequency_cm-1": 115, "symmetry": "A1 (∥ c)", "relative_intensity": 15, "raman_active": true, "kinetic_energy": "Ca 46%, S 44%"}, {"frequency_cm-1": 127, "symmetry": "A2", "relative_intensity": null, "raman_active": true, "kinetic_energy": "S 33%, Sc 29%, Ca 20%"}, {"frequency_cm-1": 131, "symmetry": "B2 (∥ b)", "relative_intensity": 0, "raman_active": true, "kinetic_energy": "Ca 46%, Ga 25%, S 24%"}, {"frequency_cm-1": 138, "symmetry": "B2 (∥ b)", "relative_intensity": 16, "raman_active": true, "kinetic_energy": "Ca 49%, S 43%"}, {"frequency_cm-1": 138, "symmetry": "B1 (∥ a)", "relative_intensity": 0, "raman_active": true, "kinetic_energy": "Ca 90%"}, {"frequency_cm-1": 142, "symmetry": "A1 (∥ c)", "relative_intensity": 0, "raman_active": true, "kinetic_energy": "S 46%, Ga 20%, Ca 18%"}, {"frequency_cm-1": 157, "symmetry": "B2 (∥ b)", "relative_intensity": 11, "raman_active": true, "kinetic_energy": "Ca 52%, S 22%, Sc 16%"}, {"frequency_cm-1": 163, "symmetry": "A1 (∥ c)", "relative_intensity": 8, "raman_active": true, "kinetic_energy": "Ca 66%, S 27%"}, {"frequency_cm-1": 170, "symmetry": "B1 (∥ a)", "relative_intensity": 2, "raman_active": true, "kinetic_energy": "S 76%"}, {"frequency_cm-1": 173, "symmetry": "A2", "relative_intensity": null, "raman_active": true, "kinetic_energy": "S 76%, Ca 20%"}, {"frequency_cm-1": 187, "symmetry": "A1 (∥ c)", "relative_intensity": 7, "raman_active": true, "kinetic_energy": "Ca 64%, S 31%"}, {"frequency_cm-1": 190, "symmetry": "A2", "relative_intensity": null, "raman_active": true, "kinetic_energy": "S 70%, Ca 17%"}, {"frequency_cm-1": 191, "symmetry": "B1 (∥ a)", "relative_intensity": 45, "raman_active": true, "kinetic_energy": "S 70%, Sc 29%"}, {"frequency_cm-1": 194, "symmetry": "B2 (∥ b)", "relative_intensity": 3, "raman_active": true, "kinetic_energy": "S 85%"}, {"frequency_cm-1": 197, "symmetry": "A1 (∥ c)", "relative_intensity": 2, "raman_active": true, "kinetic_energy": "S 72%, Ca 16%"}, {"frequency_cm-1": 201, "symmetry": "B2 (∥ b)", "relative_intensity": 13, "raman_active": true, "kinetic_energy": "S 61%, Ca 35%"}, {"frequency_cm-1": 204, "symmetry": "A1 (∥ c)", "relative_intensity": 33, "raman_active": true, "kinetic_energy": "S 69%, Ca 23%"}, {"frequency_cm-1": 207, "symmetry": "A2", "relative_intensity": null, "raman_active": true, "kinetic_energy": "S 69%, Ca 25%"}, {"frequency_cm-1": 210, "symmetry": "B1 (∥ a)", "relative_intensity": 48, "raman_active": true, "kinetic_energy": "S 70%, Ca 30%"}, {"frequency_cm-1": 219, "symmetry": "B2 (∥ b)", "relative_intensity": 0, "raman_active": true, "kinetic_energy": "S 56%, Ca 38%"}, {"frequency_cm-1": 223, "symmetry": "B2 (∥ b)", "relative_intensity": 70, "raman_active": true, "kinetic_energy": "S 71%, Sc 24%"}, {"frequency_cm-1": 229, "symmetry": "A1 (∥ c)", "relative_intensity": 17, "raman_active": true, "kinetic_energy": "S 71%, Ca 21%"}, {"frequency_cm-1": 241, "symmetry": "B1 (∥ a)", "relative_intensity": 100, "raman_active": true, "kinetic_energy": "S 75%, Sc 21%"}, {"frequency_cm-1": 243, "symmetry": "A2", "relative_intensity": null, "raman_active": true, "kinetic_energy": "S 72%, Sc 24%"}, {"frequency_cm-1": 245, "symmetry": "B2 (∥ b)", "relative_intensity": 21, "raman_active": true, "kinetic_energy": "S 67%, Ca 26%"}, {"frequency_cm-1": 252, "symmetry": "A1 (∥ c)", "relative_intensity": 17, "raman_active": true, "kinetic_energy": "S 73%, Sc 22%"}, {"frequency_cm-1": 284, "symmetry": "A1 (∥ c)", "relative_intensity": 0, "raman_active": true, "kinetic_energy": "S 71%, Sc 19%"}, {"frequency_cm-1": 291, "symmetry": "B2 (∥ b)", "relative_intensity": 11, "raman_active": true, "kinetic_energy": "S 69%, Sc 16%", "motion": "stretches Ga–S"}, {"frequency_cm-1": 303, "symmetry": "A1 (∥ c)", "relative_intensity": 20, "raman_active": true, "kinetic_energy": "S 63%, Sc 34%"}, {"frequency_cm-1": 303, "symmetry": "B2 (∥ b)", "relative_intensity": 3, "raman_active": true, "kinetic_energy": "S 84%"}, {"frequency_cm-1": 322, "symmetry": "B2 (∥ b)", "relative_intensity": 22, "raman_active": true, "kinetic_energy": "S 69%, Sc 27%"}, {"frequency_cm-1": 324, "symmetry": "A1 (∥ c)", "relative_intensity": 0, "raman_active": true, "kinetic_energy": "S 71%, Sc 27%"}, {"frequency_cm-1": 325, "symmetry": "B2 (∥ b)", "relative_intensity": 6, "raman_active": true, "kinetic_energy": "S 91%"}, {"frequency_cm-1": 327, "symmetry": "B1 (∥ a)", "relative_intensity": 27, "raman_active": true, "kinetic_energy": "S 76%, Ga 24%", "motion": "stretches Ga–S"}, {"frequency_cm-1": 328, "symmetry": "A2", "relative_intensity": null, "raman_active": true, "kinetic_energy": "S 78%, Ga 22%", "motion": "stretches Ga–S"}, {"frequency_cm-1": 331, "symmetry": "A1 (∥ c)", "relative_intensity": 10, "raman_active": true, "kinetic_energy": "S 84%", "motion": "stretches Ga–S"}, {"frequency_cm-1": 336, "symmetry": "A1 (∥ c)", "relative_intensity": 12, "raman_active": true, "kinetic_energy": "S 69%, Ga 21%", "motion": "stretches Ga–S"}, {"frequency_cm-1": 367, "symmetry": "B2 (∥ b)", "relative_intensity": 6, "raman_active": true, "kinetic_energy": "S 53%, Sc 36%"}, {"frequency_cm-1": 400, "symmetry": "A1 (∥ c)", "relative_intensity": 18, "raman_active": true, "kinetic_energy": "S 68%, Ga 31%", "motion": "stretches Ga–S"}, {"frequency_cm-1": 422, "symmetry": "B2 (∥ b)", "relative_intensity": 1, "raman_active": true, "kinetic_energy": "S 66%, Ga 32%", "motion": "stretches Ga–S"}]}, "ground_state": {"method": "r²SCAN", "program": "dft", "energy_above_hull_meV_per_atom": 31, "magnetic_order": "none"}, "notes_on_the_results": {"notes": ["The Born charges, as means over directions and each element's atoms, are 2.63 for Ca, 3.51 for Sc, 2.53 for Ga and −2.26 for S. A line's dipole needn't follow from the mean Born charges, since their principal values run from 2.62 to 4.42 for Sc and from −3.24 to −1.44 for S."]}, "run_times": {"this_property": ["r²SCAN DFPT Γ-point phonons, permittivity and Born charges with their ground state (18 atoms, 81 k-points, further k-points of its own for the field's response): 93 s on 16 vCPUs (AMD EPYC)."]}}